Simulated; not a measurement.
{"formula": "Hf4SiN3", "space_group": "P6_3/mmc", "property": "electric field gradients and quadrupole couplings", "method": {"name": "r²SCAN", "program": "dft", "known_error": "In our tests on 74 crystals, 83 quadrupole couplings of various elements lay typically 10% from the measured ones, and within 25% four times in five, though small ones can be far off."}, "notes": ["The gradients are for atoms at rest. Vzz is the tensor's principal value of largest size. A coupling is the size of eQVzz/h, for the isotope's tabulated quadrupole moment Q (Stone, IAEA, INDC(NDS)-0833, 2021). A site's number counts its element's sites in the structure's order.", "Spin–orbit coupling is left out, which can move the gradients at and beside Hf. In our tests it moved some heavy elements' by next to nothing, and Bi's in Bi₂Se₃ by over half."], "caution": "Some of these results are doubtful; see the notes after them.", "structure": {"cell": {"a": 3.202, "c": 23.754}, "sites": [["Hf", "4e", 0, 0, 0.1641], ["Hf", "4f", "1/3", "2/3", 0.0565], ["Si", "2c", "1/3", "2/3", 0.25], ["N", "2a", 0, 0, 0], ["N", "4f", "1/3", "2/3", 0.6089]], "relaxed_in": "r²SCAN", "starting_structure": "a calculated one from the Open Quantum Materials Database"}, "values": {"sites": {"Hf1": {"Vzz_1e21_V_per_m2": 2.09, "asymmetry": 0.0, "isotope": "177Hf", "quadrupole_coupling_size_MHz": 170, "highest_NQR_line_MHz": 36.4}, "Hf2": {"Vzz_1e21_V_per_m2": 0.79, "asymmetry": 0.0, "isotope": "177Hf", "quadrupole_coupling_size_MHz": 64.6, "highest_NQR_line_MHz": 13.8}, "Si": {"Vzz_1e21_V_per_m2": -6.54, "asymmetry": 0.0}, "N1": {"Vzz_1e21_V_per_m2": -0.25, "asymmetry": 0.0, "Vzz_axis": "along c", "isotope": "14N", "quadrupole_coupling_size_MHz": 0.122, "highest_NQR_line_MHz": 0.092}, "N2": {"Vzz_1e21_V_per_m2": -0.01}}}, "ground_state": {"method": "r²SCAN", "program": "dft", "energy_above_hull_meV_per_atom": 126, "magnetic_order": "none"}, "notes_on_the_results": {"notes": ["At N1, a coarser mesh of k-points changes the gradient by 7%.", "By Löwdin's projections, N1's p orbital along the axis of Vzz holds 1.43 electrons, and the two across it 1.42 each on average; N2's p orbital along the axis of Vzz holds 1.40 electrons, and the two across it 1.40 each on average. These counts move charge from anions to cations, so they compare only between sites with like neighbours, and to about 0.03 electron. In our tests an imbalance of under 0.2 electron followed the gradient poorly.", "At Hf1, Hf2 and Si, a coarser mesh of k-points may change the gradient by up to a quarter, or by 0.04 × 10²¹ V/m² where it is small.", "At N2 the asymmetry comes out as 0.00, with Vzz along c, and 14N's coupling and highest NQR line as 0.0043 and 0.0032 MHz. Only Vzz is given as a value, and it shows only that the gradient is near zero, since in a metal so small a one may be mostly the k-mesh's noise."]}, "run_times": {"this_property": ["r²SCAN single point with electric field gradients (16 atoms, 1,200 k-points): 15 s on 16 vCPUs (AMD EPYC).", "r²SCAN single point with electric field gradients (16 atoms, 675 k-points): 46 s on 4 vCPUs (Intel Xeon).", "r²SCAN single point (16 atoms, 675 k-points): 45 s on 4 vCPUs (AMD EPYC).", "Together these used 10 vCPU-minutes."]}}